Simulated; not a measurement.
{"fragment": "cyclo[CH2CH2CHCHCH]", "formula": "C5H7", "face": "β-Mo₂N(001)", "about": "Part of a network of reactions for the thermal atomic layer deposition of Mo2N on itself. The slab was cut from the crystal at rev-vdW-DF2's lattice (a = 4.244, c = 7.987 Å), and is 10.3 Å thick, with its lowest 67% of atoms held and Mo and N outermost. In rev-vdW-DF2 it had the lowest surface energy of 12 endings with the film's own formula, of 8 low-index faces that aren't polar, each in its smallest cell. In rev-vdW-DF2's tests of this slab with Cl, CO and an adatom, a finer k-mesh than the energies' moved an energy of adsorption by up to 0.03 eV (1.3%), a wider cell (where the site was the same) by 0.01 eV (0.4%), and more held layers by 0.01 eV (0.6%), where the percentages are of those energies' mean size. In rev-vdW-DF2 3.5% of the bulk crystal's phonon modes are imaginary, down to 125i cm⁻¹, so it may distort, though this slab didn't. By that functional's static energies this ending would take up more N wherever the film is stable, so a lone fragment here binds to a face that would probably be partly covered. Vibrations are taken on a rigid slab, so by the reduced mass the stretch of a bond to one of its N, other than H's, can be a quarter or more too low. The film is taken to be this form of the crystal, though it may grow in another, or be amorphous.", "method": "Plane-wave PAW DFT. rev-vdW-DF2 made the structures and vibrations, from starts that learned potentials proposed, and r²SCAN+rVV10, optB88-vdW and RPBE are single points on those structures. optB88-vdW is close kin to rev-vdW-DF2, so their agreement shows little, and RPBE has no dispersion, so it binds large fragments too weakly. A star marks what is adsorbed. Each fragment is alone in its cell on a clean face, where a film that grows is crowded and rough. Energies are electronic, with no zero-point energy unless they say so. The slab is Mo72N36, with its lowest 72 atoms held, in a cell of 1.08 nm² by 27.5 Å, with a dipole correction. Its k-mesh is 2×2 shifted for structures and 3×3 shifted for energies, which are extrapolated from a Gaussian smearing of 0.2 eV. Each energy had a search for lower electronic states. rev-vdW-DF2's also tested for a magnet, and the other methods have spin only where it found one. Free molecules and solids were relaxed in rev-vdW-DF2 too, in cells and meshes of their own, and each method has one cutoff for them and the slab. Atoms count as bonded within 1.22 times the sum of their covalent radii plus 0.1 Å, and hollows of different stacking aren't told apart. Wavenumbers are with the slab held still, so by the reduced mass the stretch of a bond to one of its atoms is too low, by up to about half where that atom is much the lighter.", "search": "The learned potential PET-MAD relaxed 112 starts, which were made by docking it at random sites. It then tried 96 changes to the lowest. Another learned potential relaxed 144 more starts. DFT relaxed 2 of the proposed structures.", "known_errors": ["Against 9 binding energies of H, O and small molecules on Ru, Rh and Ir, derived from measurements, the mean absolute error was 0.33 eV (29% of the mean size) in rev-vdW-DF2, 0.49 (43%) in r²SCAN+rVV10, 0.33 (29%) in optB88-vdW and 0.29 (25%) in RPBE. In rev-vdW-DF2, all of them were too strong. RPBE's error is mostly that of NH₃ and two alkanes, which it binds too weakly or not at all. In rev-vdW-DF2, 7 differences between them of over 0.2 eV (0.61 on average) were 25% off, and 100% had the right sign. So rev-vdW-DF2 missed our pass mark (0.2 eV and 25%, with differences under 50% off and 85% right in sign). Trends between faces are barely tested. No measured case had a halogen, a precursor or a large ligand, or was on Mo or a compound.", "A random 75 early fragments were searched again, about three times as hard and from another seed. In rev-vdW-DF2 that found a state over 0.1 eV lower (3% of a mean formation energy) in 6 of them, by at most 0.8 eV. The larger ones among them had had about 50 to 65 starts on PET-MAD, where later ones have 112."], "first_starts_that_became_something_else_on_PET-MAD": {"cyclo[CCH2CH2CHCH]* + H*": 4, "cyclo[CCHCH2CH2CH]* + H*": 2}, "formation_energy_eV": {"reaction": "5 CH4(g) → cyclo[CH2CH2CHCHCH]* + 6.5 H2(g)", "rev-vdW-DF2": 3.15, "r²SCAN+rVV10": 3.6, "optB88-vdW": 3.27, "RPBE": 5.32, "range": "2.17 eV, 57% of their mean size (0.45 eV without RPBE)", "signs": "agree"}, "in_rev-vdW-DF2": {"bonded": "C to 2 Mo (×2); H to 1 Mo (×3); C to 1 Mo (×2)", "bonds_to_the_slab_Å": {"C1–Mo(s)": [2.29, 2.33], "H2–Mo(s)": [2.1], "C3–Mo(s)": [2.27, 2.4], "H4–Mo(s)": [2.13], "C5–Mo(s)": [2.48], "H6–Mo(s)": [2.0], "C11–Mo(s)": [2.22]}, "own_bonds_Å": {"C1–H2": 1.15, "C1–C3": 1.48, "C3–C5": 1.53, "C5–H6": 1.17, "C5–C8": 1.55, "C1–C11": 1.46, "C8–C11": 1.53}, "bader_charge_e": -0.83, "bader_charges_e": {"C1": -0.29, "C3": -0.29, "C5": -0.04, "C8": 0.06, "C11": -0.2}, "work_function_eV": {"clean": 4.15, "with_it": 3.61}, "d_band_centre_of_the_bonded_atoms_when_clean_eV": -0.3, "largest_move_of_a_slab_atom_Å": 0.15, "wavenumbers_cm-1": "150 158 237 257 309 361 389 512 677 708 772 807 869 884 925 939 965 1005 1062 1071 1132 1166 1172 1202 1232 1268 1298 1426 1556 2267 2454 2537 2915 2959 2973 3041", "poses_and_their_eV_above_it_on_the_structures_mesh": [["C to 2 Mo (×2); H to 1 Mo (×3); C to 1 Mo (×2)", 0.0], ["C to 2 Mo; H to 1 Mo (×2); C to 1 Mo (×2)", 0.2]], "structure_Å": "C1 0.00 0.00 1.43; H2 0.52 -0.96 1.79; C3 -1.48 0.05 1.43; H4 -2.02 -0.90 1.74; C5 -1.92 1.26 2.25; H6 -2.56 2.05 1.69; H7 -2.63 1.00 3.05; C8 -0.61 1.92 2.75; H9 -0.64 3.02 2.63; H10 -0.50 1.72 3.83; C11 0.52 1.25 1.98; H12 1.51 1.24 2.46; Mo(s) 0.68 1.49 -0.22; Mo(s) 0.68 -1.40 -0.26; Mo(s) -2.25 -1.40 -0.32; Mo(s) -2.24 1.45 -0.19"}, "run_times": ["a search for a fragment's poses with the learned potential PET-MAD (120 atoms): 608 s on 16 vCPUs (AMD EPYC).", "relaxations with a learned potential, and not DFT (120 atoms): 25 s on one shared H100.", "rev-vdW-DF2 relaxation of a slab, 3 runs (108 to 120 atoms): 56 to 289 s each on 16 vCPUs (AMD EPYC, Intel Xeon).", "rev-vdW-DF2 single point on a slab, with a search for lower electronic states, 3 runs (108 to 120 atoms): 31 to 1,487 s each on 16 vCPUs (AMD EPYC, Intel Xeon).", "r²SCAN+rVV10 single point on a slab, with a search for lower electronic states, 2 runs (108 to 120 atoms): 227 to 246 s each on 16 vCPUs (AMD EPYC).", "optB88-vdW single point on a slab, with a search for lower electronic states, 2 runs (108 to 120 atoms): 95 to 199 s each on 16 vCPUs (Intel Xeon).", "RPBE single point on a slab, with a search for lower electronic states, 2 runs (108 to 120 atoms): 89 to 122 s each on 16 vCPUs (AMD EPYC, Intel Xeon).", "rev-vdW-DF2 force constants of an adsorbate by finite differences in the DFT code, 2 runs (120 atoms): 904 to 1,012 s each on 16 vCPUs (AMD EPYC)."]}